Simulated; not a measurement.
{"formula": "InBi", "space_group": "F-43m", "property": "Bader charges", "method": {"name": "r²SCAN+rVV10, with Bader's analysis of the density", "program": "our DFT code", "known_error": "In our tests on over 100 crystals, our DFT code's and VASP's mean charges of an element differed by 0.01 e in the median, and by about 0.3 e at most, in perchlorates, where our DFT code's match a calculation with all the electrons."}, "notes": ["A Bader charge is not an oxidation state: in a salt it's usually smaller, and in an alloy it also counts how the atoms share the space.", "Our own script averages the atoms' charges, and gives any maximum of the density on a bond between two like atoms of a non-metal or metalloid to those atoms.", "Electrons between the atoms, as in an electride, count as an atom's unless the density has a maximum there.", "The values leave out spin–orbit coupling."], "caution": "The crystal's structure or ground state is in some doubt; see the notes after the results.", "structure": {"cell": {"a": 6.714}, "sites": [["In", "4a", 0, 0, 0], ["Bi", "4c", 0.25, 0.25, 0.25]], "relaxed_in": "r²SCAN+rVV10", "starting_structure": "a calculated one from the Alexandria database"}, "values": {"mean_charges_e": {"In": 0.42, "Bi": -0.42}, "mean_basin_volumes_Å3": {"In": 30.5, "Bi": 45.1}}, "ground_state": {"method": "r²SCAN+rVV10", "program": "our DFT code", "energy_above_hull_meV_per_atom": 0, "magnetic_order": "none"}, "notes_on_the_results": {"notes": ["The remaining notes are on the crystal's structure and ground state.", "The ground state's bands, in r²SCAN+rVV10, touch or overlap only slightly, and that functional can close a real gap.", "Spin–orbit coupling takes the ground state's density of states at the Fermi level from 0.02 to 0.08 per eV per atom."]}, "run_times": {"this_property": ["Our DFT code, r²SCAN+rVV10 single point with Bader charges (2 atoms, 14×14×14 k-mesh): 8 s on 4 vCPUs (AMD EPYC)."]}}